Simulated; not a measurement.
{"formula": "BiCO3", "space_group": "R-3m", "property": "refractive index and optical absorption", "method": {"name": "r²SCAN with spin–orbit coupling, by independent particles, with the shift that would give HSE06's gap without the coupling, and without excitons, local fields or phonons", "program": "dft", "known_error": "In our tests it missed 15 measured gaps of compounds of Tl, Pb or Bi by 0.4 eV on average, mostly too low, and eight refractive indices were 4% too high."}, "notes": ["Each transition is smeared by 0.1 eV, which limits how well an onset is placed.", "Local fields would lower the index and the absorption most for light polarised perpendicular to its layers. In our tests on four layered semiconductors, that index less the one within the layers was 0.2 to 0.6 too high, so a large birefringence may be half the real one, and a small one many times too small or of the wrong sign.", "The remaining notes are on the crystal's structure and ground state.", "Without spin–orbit coupling, a wide gap in r²SCAN+rVV10 of an oxide of Bi is typically within about 10% of the measured edge of absorption.", "With spin–orbit coupling a gap in r²SCAN+rVV10 is usually too narrow, so it needn't be nearer the real one than the gap without."], "structure": {"cell": {"a": 5.049, "c": 18.066}, "sites": [["Bi", "6c", 0, 0, 0.0857], ["C", "6c", 0, 0, 0.4153], ["O", "18h", 0.1467, 0.8533, 0.4157]], "relaxed_in": "r²SCAN+rVV10", "starting_structure": "a calculated one from the Alexandria database"}, "values": {"refractive_index_at_long_wavelengths": 2.4, "electronic_permittivity": 5.76, "refractive_index_at_589_nm": 2.76, "refractive_index_at_589_nm_by_polarisation": {"across c": 2.5, "along c": 3.21}, "birefringence_at_long_wavelengths": 0.232, "birefringence_at_589_nm": 0.716, "abbe_number": null, "onset_of_direct_absorption_at_1_per_μm_eV": 2.25, "onset_above_band_gap_eV": 0.2, "onset_of_direct_absorption_at_10_per_μm_eV": 2.6, "direct_absorption_at_589_nm_per_μm": 0, "efficiency_of_an_ideal_solar_cell_0.5_μm_thick_by_direct_absorption_percent": 15.4}, "ground_state": {"method": "r²SCAN+rVV10", "program": "dft", "energy_above_hull_meV_per_atom": 63, "magnetic_order": "none"}, "notes_on_the_results": {"notes": ["Every transition is moved up by 0.47 eV, which without the coupling would make the least direct gap 2.63 eV, as in HSE06. The coupling narrows r²SCAN's least direct gap by 0.38 eV, to 1.78 eV, which the shift makes 2.25 eV. It narrows r²SCAN's band gap by 0.40 eV, and the same change turns the 2.44 eV in HSE06 into 2.04 eV.", "The polarisations' onsets lie close together: their spread, from where one reaches 1 per μm to where all do, is 0.02 eV.", "Up to 9 eV, the mean ε₂, smoothed, has peaks of 7.0 at 3.0 eV, 9.8 at 4.5 eV, 6.6 at 6.6 eV and 5.4 at 8.6 eV.", "The mean index rises by 0.4685 from 656 to 486 nm, for an Abbe number of 3.8, which doesn't count, since the crystal absorbs at or near those wavelengths.", "Sunlight (AM1.5G) offers 13.6 mA/cm² above the band gap of 2.04 eV, of which a film 500 nm thick on a mirror, with no reflection at its front, absorbs 9.6 by direct transitions. With only the radiative loss of a perfect absorber with that gap, a film's efficiency would be 15.4%.", "Without the coupling, by the same functional and shift, absorption would reach 1 per μm at 2.63 eV, which is 0.19 eV above its band gap of 2.44 eV; the index at 589 nm would be 2.52; a film's efficiency would be 8.9%.", "The remaining notes are on the crystal's structure and ground state.", "The crystal's relaxation began in space group C2/m with 10 atoms in the primitive cell, and ended within 0.03 Å of the higher symmetry of space group R-3m."]}, "run_times": {"this_property": ["r²SCAN single point, 2 runs (10 atoms): 8 s (75 k-points) and 15 s (300 k-points) on 4 vCPUs (AMD EPYC).", "r²SCAN single point with band energies, 2 runs (10 atoms, 75 k-points): 6 s (bands at 17 k-points) and 17 s (bands at 116 k-points) on 4 vCPUs (AMD EPYC).", "HSE06 single point with band energies (10 atoms, 75 k-points, bands at 5 k-points): 16 s on 16 vCPUs (AMD EPYC).", "r²SCAN+SOC single point with band energies (10 atoms, 75 k-points, with a search for the band edges over many further k-points): 14 s on 16 vCPUs (AMD EPYC).", "r²SCAN+SOC single point with independent-particle optics (10 atoms, 180 k-points, 4,860-point k-mesh for the optics, 60 empty bands): 32 min on 16 vCPUs (AMD EPYC).", "r²SCAN single point with independent-particle optics (10 atoms, 180 k-points, 4,860-point k-mesh for the optics, 30 empty bands): 1.7 min on 16 vCPUs (AMD EPYC).", "r²SCAN single point with independent-particle optics (10 atoms, 144 k-points, 30 empty bands): 4.7 min on 4 vCPUs (AMD EPYC).", "Together these used 9.5 vCPU-hours."]}}